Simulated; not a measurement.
{"formula": "Rh2ZnAl8", "space_group": "C2/m", "property": "electric field gradients and quadrupole couplings", "method": {"name": "r²SCAN", "program": "dft", "known_error": "In our tests on 74 crystals, 83 quadrupole couplings of various elements lay typically 10% from the measured ones, and within 25% four times in five, though small ones can be far off."}, "notes": ["The gradients are for atoms at rest. Vzz is the tensor's principal value of largest size. A coupling is the size of eQVzz/h, for the isotope's tabulated quadrupole moment Q (Stone, IAEA, INDC(NDS)-0833, 2021). A site's number counts its element's sites in the structure's order."], "caution": "Some of these results are doubtful; see the notes after them.", "structure": {"cell": {"a": 6.917, "b": 13.821, "c": 4.723, "beta": 131.95}, "sites": [["Rh", "4g", 0, 0.3405, 0], ["Zn", "2a", 0, 0, 0], ["Al", "4h", 0, 0.104, 0.5], ["Al", "4i", 0.4347, 0, 0.6872], ["Al", "8j", 0.2464, 0.3184, 0.7515]], "relaxed_in": "r²SCAN", "starting_structure": "a calculated one from the Alexandria database"}, "values": {"sites": {"Rh": {"Vzz_1e21_V_per_m2": 2.16, "asymmetry": 0.45}, "Zn": {"Vzz_1e21_V_per_m2": 3.37, "asymmetry": 0.33, "isotope": "67Zn", "quadrupole_coupling_size_MHz": 9.95, "highest_NQR_line_MHz": 2.92}, "Al1": {"Vzz_1e21_V_per_m2": -1.98, "asymmetry": 0.83, "Vzz_axis": "at 17° to its shortest bond (to Rh)", "isotope": "27Al", "quadrupole_coupling_size_MHz": 7.02, "highest_NQR_line_MHz": 1.91}, "Al2": {"Vzz_1e21_V_per_m2": 3.9, "asymmetry": 0.69, "Vzz_axis": "at 82° to its shortest bond (to Al)", "isotope": "27Al", "quadrupole_coupling_size_MHz": 13.8, "highest_NQR_line_MHz": 3.86}, "Al3": {"Vzz_1e21_V_per_m2": 2.38, "asymmetry": 0.99, "isotope": "27Al", "quadrupole_coupling_size_MHz": 8.44, "highest_NQR_line_MHz": 2.24}}}, "ground_state": {"method": "r²SCAN", "program": "dft", "energy_above_hull_meV_per_atom": 51, "magnetic_order": "none"}, "notes_on_the_results": {"notes": ["By Löwdin's projections, Al1's p orbital along the axis of Vzz holds 0.76 electrons, and the two across it 0.71 each on average; Al2's p orbital along the axis of Vzz holds 0.68 electrons, and the two across it 0.79 each on average; Al3's p orbital along the axis of Vzz holds 0.69 electrons, and the two across it 0.76 each on average. These counts move charge from anions to cations, so they compare only between sites with like neighbours, and to about 0.03 electron. In our tests an imbalance of under 0.2 electron followed the gradient poorly.", "At Rh and Zn, a coarser mesh of k-points may change the gradient by up to a quarter, or by 0.04 × 10²¹ V/m² where it is small.", "Where the asymmetry is near 1, Vzz's sign and axis say little."]}, "run_times": {"this_property": ["r²SCAN single point with electric field gradients, 2 runs (11 atoms): 8 s (540 k-points) and 13 s (1,080 k-points) on 16 vCPUs (AMD EPYC).", "r²SCAN single point (11 atoms, 540 k-points): 11 s on 16 vCPUs (AMD EPYC).", "Together these used 8.5 vCPU-minutes."]}}